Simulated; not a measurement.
{"formula": "BaCO3", "space_group": "Pnma", "property": "Raman spectrum", "method": {"name": "harmonic modes at Γ, from force constants, Born charges and Raman tensors by perturbation theory in r²SCAN, with Placzek's formula for a powder's areas at 532 nm and 300 K, off resonance", "program": "The DFT code, with our own scripts for the modes, their symmetries and their areas", "known_error": "In our tests on 40 insulators, half of 110 measured Raman lines were met within 1.4%, and nine in ten within 7%; the line of largest area was the one that is measured strongest in 8 of 10 crystals (whose spectra we took from memory), and no efficiency was set against a measured one."}, "notes": ["Strongest means of largest area. Widths aren't calculated, and a narrow line may stand taller.", "Only a few kinds of bond are examined in naming a mode's motion, so it may also stretch others.", "The remaining notes are on the crystal's structure and ground state.", "The gap in r²SCAN is typically 20 to 30% too narrow, by our tests."], "caution": "Some of these results are doubtful; see the notes after them.", "structure": {"cell": {"a": 6.396, "b": 5.332, "c": 8.948}, "sites": [["Ba", "4c", 0.2458, 0.25, 0.0838], ["C", "4c", 0.0823, 0.25, 0.7441], ["O", "4c", 0.0892, 0.25, 0.6001], ["O", "8d", 0.0825, 0.0406, 0.8163]], "relaxed_in": "r²SCAN", "starting_structure": "a measured one from the Crystallography Open Database"}, "values": {"lines_allowed_by_symmetry": 30, "strongest_line_cm-1": 136, "strongest_line_percent_of_area": 29, "strongest_line_efficiency_1e-9_per_cm_per_sr": 73, "total_efficiency_1e-9_per_cm_per_sr": 250, "lines": [{"frequency_cm-1": 73, "symmetry": "Ag", "area_percent_of_strongest": 2, "kinetic_energy_and_motion": "Ba 72%, O 22%"}, {"frequency_cm-1": 79, "symmetry": "B1g", "area_percent_of_strongest": 6, "kinetic_energy_and_motion": "Ba 72%, O 22%"}, {"frequency_cm-1": 89, "symmetry": "B3g", "area_percent_of_strongest": 11, "kinetic_energy_and_motion": "Ba 82%"}, {"frequency_cm-1": 95, "symmetry": "B2g", "area_percent_of_strongest": "<1", "kinetic_energy_and_motion": "Ba 92%"}, {"frequency_cm-1": 99, "symmetry": "Ag", "area_percent_of_strongest": 4, "kinetic_energy_and_motion": "Ba 93%"}, {"frequency_cm-1": 135, "symmetry": "B2g", "area_percent_of_strongest": "<1", "kinetic_energy_and_motion": "Ba 100%"}, {"frequency_cm-1": 136, "symmetry": "B1g", "area_percent_of_strongest": 100, "kinetic_energy_and_motion": "O 89%; turns CO₃ groups"}, {"frequency_cm-1": 144, "symmetry": "Ag", "area_percent_of_strongest": 6, "kinetic_energy_and_motion": "O 76%, C 19%; shifts CO₃ groups"}, {"frequency_cm-1": 154, "symmetry": "B2g", "area_percent_of_strongest": 75, "kinetic_energy_and_motion": "O 94%; turns CO₃ groups"}, {"frequency_cm-1": 155, "symmetry": "B3g", "area_percent_of_strongest": 12, "kinetic_energy_and_motion": "O 68%, Ba 17%; shifts CO₃ groups"}, {"frequency_cm-1": 156, "symmetry": "Ag", "area_percent_of_strongest": 22, "kinetic_energy_and_motion": "O 62%, Ba 27%; shifts CO₃ groups"}, {"frequency_cm-1": 174, "symmetry": "B3g", "area_percent_of_strongest": "<1", "kinetic_energy_and_motion": "O 100%; turns CO₃ groups"}, {"frequency_cm-1": 176, "symmetry": "B1g", "area_percent_of_strongest": 7, "kinetic_energy_and_motion": "O 70%, Ba 19%; shifts CO₃ groups"}, {"frequency_cm-1": 190, "symmetry": "B2g", "area_percent_of_strongest": 2, "kinetic_energy_and_motion": "O 74%, C 18%; shifts CO₃ groups"}, {"frequency_cm-1": 202, "symmetry": "B1g", "area_percent_of_strongest": "<1", "kinetic_energy_and_motion": "O 100%; turns CO₃ groups"}, {"frequency_cm-1": 217, "symmetry": "B3g", "area_percent_of_strongest": 13, "kinetic_energy_and_motion": "O 98%; turns CO₃ groups"}, {"frequency_cm-1": 224, "symmetry": "Ag", "area_percent_of_strongest": 10, "kinetic_energy_and_motion": "O 94%; turns CO₃ groups"}, {"frequency_cm-1": 228, "symmetry": "B2g", "area_percent_of_strongest": 8, "kinetic_energy_and_motion": "O 82%, C 17%; shifts CO₃ groups"}, {"frequency_cm-1": 687, "symmetry": "B3g", "area_percent_of_strongest": 3, "kinetic_energy_and_motion": "O 92%; bends CO₃ groups"}, {"frequency_cm-1": 688, "symmetry": "Ag", "area_percent_of_strongest": 6, "kinetic_energy_and_motion": "O 92%; bends CO₃ groups"}, {"frequency_cm-1": 692, "symmetry": "B1g", "area_percent_of_strongest": 2, "kinetic_energy_and_motion": "O 93%; bends CO₃ groups"}, {"frequency_cm-1": 697, "symmetry": "B2g", "area_percent_of_strongest": 1, "kinetic_energy_and_motion": "O 94%; bends CO₃ groups"}, {"frequency_cm-1": 849, "symmetry": "Ag", "area_percent_of_strongest": "<1", "kinetic_energy_and_motion": "C 80%, O 20%; bends CO₃ groups"}, {"frequency_cm-1": 876, "symmetry": "B2g", "area_percent_of_strongest": "<1", "kinetic_energy_and_motion": "C 79%, O 21%; bends CO₃ groups"}, {"frequency_cm-1": 1070, "symmetry": "B2g", "area_percent_of_strongest": "<1", "kinetic_energy_and_motion": "O 100%; stretches C–O symmetrically"}, {"frequency_cm-1": 1072, "symmetry": "Ag", "area_percent_of_strongest": 43, "kinetic_energy_and_motion": "O 100%; stretches C–O symmetrically"}, {"frequency_cm-1": 1407, "symmetry": "B3g", "area_percent_of_strongest": "<1", "kinetic_energy_and_motion": "C 73%, O 27%; stretches C–O antisymmetrically"}, {"frequency_cm-1": 1421, "symmetry": "Ag", "area_percent_of_strongest": "<1", "kinetic_energy_and_motion": "C 73%, O 27%; stretches C–O antisymmetrically"}, {"frequency_cm-1": 1434, "symmetry": "B1g", "area_percent_of_strongest": 5, "kinetic_energy_and_motion": "C 74%, O 26%; stretches C–O antisymmetrically"}, {"frequency_cm-1": 1522, "symmetry": "B2g", "area_percent_of_strongest": 5, "kinetic_energy_and_motion": "C 72%, O 28%; stretches C–O antisymmetrically"}], "optical_modes_by_where_symmetry_allows_them": {"Raman": "9Ag + 6B1g + 9B2g + 6B3g", "infrared": "8B1u + 5B2u + 8B3u", "neither Raman nor infrared": "6Au"}, "mean_electronic_permittivity": 2.69}, "ground_state": {"method": "r²SCAN", "program": "dft", "energy_above_hull_meV_per_atom": 0, "magnetic_order": "none"}, "notes_on_the_results": {"notes": ["The line at 154 cm⁻¹ is 75% as strong as the strongest, so the calculation's error could make them change places.", "In the vibration at 136 cm⁻¹, with the largest move of an atom taken as 0.1 Å, the first-order changes of length include −0.05 to +0.05 Å for Ba–O (2.74 to 2.87 Å long, and changing most at 2.76).", "For the three strongest lines, the sites with at least 15% of the kinetic energy are: O2 (86%) in the B1g line at 136 cm⁻¹; O1 (51%) and O2 (44%) in the B2g line at 154 cm⁻¹; O2 (67%) and O1 (33%) in the Ag line at 1072 cm⁻¹. An element's sites are numbered in the structure's order.", "A separate calculation of its harmonic spectrum, by frozen waves, found no imaginary mode at its own wavevectors."]}, "run_times": {"this_property": ["r²SCAN DFPT Γ-point phonons, permittivity and Born charges with their ground state (20 atoms, 36 k-points, further k-points of its own for the field's response): 31 s on 16 vCPUs (AMD EPYC).", "r²SCAN DFPT Raman tensors and χ⁽²⁾ with their ground state (20 atoms, 18 k-points, 48-point k-mesh for the density and further k-points of its own for the field's response): 34 s on 16 vCPUs (AMD EPYC).", "Together these used 17 vCPU-minutes."]}}